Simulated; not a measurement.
{"formula": "MgS", "space_group": "Fm-3m", "property": "the optical frequencies, with the atoms that move in each", "method": {"name": "lattice dynamics at Γ, starting from the crystal as relaxed in OFR2", "program": "VASP 6.6.1", "run_in": "OFR2", "as_run": ["VASP calculated the vibrations at Γ from displacements in OFR2, for the relaxed crystal."], "in_general": "The harmonic frequencies at the zone centre of the primitive cell are calculated in the ground state's own method and magnetic order, for a metal or an insulator. They leave out the longitudinal shift, anharmonicity and the rest of the zone, so they can't show that a crystal is stable. Against 15 or more crystals' measurements, r²SCAN's and HSE06's highest frequency was typically 2 or 3% off, more if soft. Our DFT code gives the force constants, or VASP the forces on displaced atoms, from which our own scripts take them. The scripts impose the crystal's symmetry and the acoustic sum rule, and find the modes."}, "notes": ["VASP calculated the vibrations at Γ from displacements in OFR2, for the relaxed crystal."], "structure": {"cell": {"a": 5.162}, "sites": [["Mg", "4a", 0, 0, 0], ["S", "4b", 0.5, 0.5, 0.5]], "relaxed_in": "OFR2", "starting_structure": "a measured one from the Crystallography Open Database"}, "values": {"lowest_optical_vibration_at_Γ_in_cm⁻¹": 249, "highest_vibration_at_Γ_without_the_longitudinal_shift_in_cm⁻¹": 249}, "notes_on_the_results": {"notes": ["Optical vibrations at Γ in cm⁻¹: 249 (×3). Its kinetic energy is 57% Mg and 43% S. In a polar crystal these are the transverse frequencies.", "Each element's frequency in cm⁻¹, if one of its atoms moved in every primitive cell, all in step, with the other atoms held, as a root mean square over sites and directions: Mg 188 and S 163. That leaves out the forces between an atom and its own copies, the nearest 3.7 Å away, so an atom that moved alone could be far faster. The root mean square of all the frequencies at Γ, with the three acoustic ones as zero, is 176 cm⁻¹."]}, "run_times": {"this_calculation": ["VASP, OFR2 forces in one displaced cell for Γ phonons, 4 runs (2 atoms, 7×7×7 k-mesh): 19 to 65 s each on 16 vCPUs (AMD EPYC), summing to 2.1 min."]}}